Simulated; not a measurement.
{"material": "amorphous Si₀.₇Ta₀.₃O₂.₁₅ on InP", "family": "amorphous insulators on silicon, germanium and other cubic channels", "design": {"channel": "InP", "host": "Si", "guest": "Ta", "share": 0.3, "nitrogen": 0}, "what": "one cell of amorphous Si₀.₇Ta₀.₃O₂.₁₅", "formula": "Ta10O73Si24", "method": "Quenched from the melt with the learned potential PET-MAD, which also gave the vibrations, and relaxed with its cell in r²SCAN (our DFT code). The gap with vibrations is from one snapshot, so its difference from the gap at rest is noisy. A gap is at Γ. It passes over one filled level for every 20 anions, and up to as many empty ones that are spread over fewer than ten atoms. The optical permittivity is from r²SCAN in VASP.", "check_against_measurements": {"summary": "This method failed its check, against internal photoemission from one group on 12 channels and photoemission from seven groups on silicon. Between channels, a change in the insulator's conduction edge over the channel's valence edge was 0.68 eV off (root mean square), where 0.5 was allowed and predicting no change gives 0.70. A change of insulator was 0.69 eV off for electrons, against 0.64, and 0.87 for holes, against 0.92. Without silica, both were about twice as far off as predicting no change. Against internal photoemission, the conduction edges of insulators other than silica lay 0.5 eV too low on silicon, on average, and 0.5 eV too high on germanium. Barriers for holes were 0.7 eV too high on average, and Al₂O₃'s and HfO₂'s on silicon 0.9 to 2.3 eV too high. Nine of the alloy channels weren't compared, SiGe among them. The channel's gap, which the barrier for electrons subtracts, is unchecked, as are the density, the permittivity and the bonds.", "properties": {}}, "caveats": ["By our own rule, a cell is partly crystallised if its cations' strongest Bragg peak is over half a perfect crystal's. Glassy ones have 0.15 to 0.4 of it, and some lie between.", "The hybrid's gaps of these glasses can miss those of real films by about 2 eV either way. Silica's is 9.9 eV against a measured 8.9 (Afanas'ev and Stesmans, 2000)."], "quench_ps": 13.8, "partly_crystallised": false, "density_g_cm3": 3.724, "optical_permittivity_zz": 2.628, "gap_ev": {"r2scan": 4.785, "hse06": 5.952, "dielectric_dependent_pbe0": 7.988, "dielectric_dependent_pbe0_with_vibrations": 7.803}, "cations": {"Si": {"anions_around": 4.0, "median_bond_angstrom": 1.621}, "Ta": {"anions_around": 5.1, "median_bond_angstrom": 1.911}}, "largest_force_left_ev_angstrom": 0.035, "structure_from_learned_potential": {"lattice_angstrom": [[11.784, 0.0, 0.0], [0.0, 11.784, 0.0], [0.0, 0.0, 11.784]], "sites_fractional": [["Si", 0.5382, 0.8657, 0.1243], ["O", 0.8573, 0.6563, 0.7772], ["O", 0.3098, 0.076, 0.5935], ["Si", 0.6556, 0.2093, 0.6757], ["O", 0.0199, 0.5057, 0.8194], ["O", 0.4364, 0.1559, 0.165], ["O", 0.9725, 0.8128, 0.6799], ["O", 0.7318, 0.7964, 0.362], ["O", 0.3333, 0.446, 0.1547], ["O", 0.0525, 0.7204, 0.8676], ["O", 0.8708, 0.5688, 0.2799], ["O", 0.5206, 0.1965, 0.6487], ["O", 0.1313, 0.4211, 0.2314], ["O", 0.0784, 0.1025, 0.3476], ["Ta", 0.0283, 0.5464, 0.2589], ["Si", 0.783, 0.0279, 0.5262], ["O", 0.1537, 0.4086, 0.5825], ["O", 0.2953, 0.2749, 0.2945], ["Si", 0.6142, 0.3379, 0.3031], ["Si", 0.4496, 0.4056, 0.096], ["O", 0.0513, 0.2479, 0.7223], ["Si", 0.0115, 0.2085, 0.8489], ["Si", 0.1655, 0.0704, 0.0103], ["O", 0.814, 0.4245, 0.8797], ["O", 0.6564, 0.6131, 0.2222], ["O", 0.5676, 0.363, 0.4283], ["O", 0.0161, 0.3129, 0.94], ["Ta", 0.6183, 0.6131, 0.0617], ["O", 0.8123, 0.9039, 0.5724], ["O", 0.4926, 0.4595, 0.6589], ["O", 0.2397, 0.9621, 0.9667], ["O", 0.7153, 0.0122, 0.8546], ["Si", 0.7574, 0.5204, 0.2257], ["Si", 0.0429, 0.3317, 0.6087], ["O", 0.1935, 0.7067, 0.4405], ["Ta", 0.7836, 0.1597, 0.1876], ["O", 0.5207, 0.7298, 0.1096], ["O", 0.2779, 0.0518, 0.2725], ["O", 0.7801, 0.998, 0.2222], ["Ta", 0.9075, 0.404, 0.0144], ["Si", 0.9411, 0.7624, 0.8046], ["O", 0.2545, 0.7314, 0.8052], ["Si", 0.3909, 0.1769, 0.0362], ["Si", 0.9086, 0.8057, 0.5589], ["Ta", 0.8642, 0.5002, 0.7488], ["Ta", 0.4473, 0.0956, 0.5473], ["O", 0.4355, 0.3027, 0.0059], ["Si", 0.3896, 0.5414, 0.7085], ["O", 0.8282, 0.6957, 0.5349], ["O", 0.681, 0.6957, 0.9439], ["Ta", 0.1454, 0.6051, 0.7873], ["Si", 0.1015, 0.7794, 0.3706], ["Si", 0.1459, 0.0207, 0.2623], ["O", 0.7331, 0.4051, 0.2921], ["Si", 0.376, 0.9499, 0.9688], ["O", 0.8879, 0.1953, 0.3056], ["O", 0.28, 0.5032, 0.7858], ["O", 0.6969, 0.0118, 0.4191], ["O", 0.7263, 0.1038, 0.6238], ["O", 0.6624, 0.5752, 0.4557], ["O", 0.4153, 0.9176, 0.0967], ["O", 0.0165, 0.2627, 0.4917], ["O", 0.86, 0.295, 0.116], ["O", 0.4249, 0.8538, 0.8838], ["O", 0.0554, 0.5289, 0.4131], ["O", 0.4312, 0.0771, 0.9491], ["O", 0.3339, 0.5818, 0.5889], ["O", 0.6254, 0.8328, 0.747], ["O", 0.6968, 0.3188, 0.6057], ["Ta", 0.6994, 0.8569, 0.886], ["O", 0.4442, 0.1387, 0.3908], ["O", 0.4169, 0.8161, 0.6664], ["O", 0.1123, 0.6215, 0.6391], ["O", 0.904, 0.0766, 0.4883], ["O", 0.7594, 0.5036, 0.0853], ["O", 0.6545, 0.2089, 0.2627], ["O", 0.5327, 0.3785, 0.2016], ["O", 0.0841, 0.1067, 0.9068], ["O", 0.9317, 0.4117, 0.6328], ["O", 0.632, 0.8993, 0.0282], ["O", 0.253, 0.1748, 0.0368], ["O", 0.602, 0.7602, 0.54], ["O", 0.9959, 0.8148, 0.4533], ["O", 0.9887, 0.5116, 0.093], ["O", 0.8814, 0.1637, 0.8487], ["Si", 0.2622, 0.4052, 0.2673], ["Si", 0.9737, 0.1632, 0.4093], ["O", 0.1389, 0.8926, 0.3057], ["O", 0.6739, 0.2205, 0.8116], ["O", 0.4536, 0.6397, 0.7844], ["O", 0.5367, 0.9666, 0.5767], ["Si", 0.363, 0.1566, 0.2816], ["O", 0.5799, 0.907, 0.248], ["Si", 0.707, 0.7066, 0.4689], ["Si", 0.5466, 0.8421, 0.6323], ["Ta", 0.1982, 0.5514, 0.5031], ["Si", 0.7532, 0.1382, 0.8903], ["O", 0.2831, 0.4823, 0.3793], ["O", 0.7385, 0.1435, 0.0281], ["O", 0.8589, 0.8437, 0.8809], ["O", 0.0717, 0.6978, 0.2588], ["Si", 0.7005, 0.9235, 0.313], ["O", 0.509, 0.5057, 0.0209], ["O", 0.7227, 0.5198, 0.6678], ["Ta", 0.6203, 0.4545, 0.5626], ["Si", 0.3841, 0.761, 0.788], ["O", 0.103, 0.0383, 0.1303]]}, "structure_after_r2scan": {"lattice_angstrom": [[12.054, -0.054, 0.342], [-0.054, 12.132, 0.042], [0.342, 0.042, 11.143]], "sites_fractional": [["Si", 0.5319, 0.8541, 0.1291], ["O", 0.8668, 0.6417, 0.7665], ["O", 0.2927, 0.0931, 0.644], ["Si", 0.6413, 0.2082, 0.6909], ["O", 0.0089, 0.4953, 0.8496], ["O", 0.4208, 0.1566, 0.1791], ["O", 0.9714, 0.8085, 0.6701], ["O", 0.7372, 0.7991, 0.3466], ["O", 0.3628, 0.4397, 0.1459], ["O", 0.0382, 0.7142, 0.8728], ["O", 0.88, 0.5811, 0.2791], ["O", 0.5068, 0.1959, 0.6888], ["O", 0.1534, 0.4458, 0.2102], ["O", 0.0434, 0.0525, 0.3787], ["Ta", 0.0366, 0.5502, 0.2528], ["Si", 0.7704, 0.0424, 0.5232], ["O", 0.1667, 0.4017, 0.5683], ["O", 0.2824, 0.2897, 0.3001], ["Si", 0.6342, 0.3426, 0.2978], ["Si", 0.4753, 0.3924, 0.0831], ["O", 0.0734, 0.2383, 0.7112], ["Si", 0.0207, 0.1958, 0.8411], ["Si", 0.1703, 0.0736, 0.0154], ["O", 0.81, 0.4129, 0.865], ["O", 0.6657, 0.6164, 0.2217], ["O", 0.5725, 0.3757, 0.4247], ["O", 0.0093, 0.295, 0.9375], ["Ta", 0.6254, 0.6113, 0.0552], ["O", 0.848, 0.9416, 0.5597], ["O", 0.4903, 0.4684, 0.6684], ["O", 0.2411, 0.9637, 0.9806], ["O", 0.7313, 0.0046, 0.8424], ["Si", 0.7716, 0.5353, 0.2198], ["Si", 0.0609, 0.3208, 0.5953], ["O", 0.1882, 0.7036, 0.4441], ["Ta", 0.803, 0.1636, 0.1839], ["O", 0.524, 0.721, 0.1148], ["O", 0.2539, 0.075, 0.3112], ["O", 0.7834, 0.0057, 0.2278], ["Ta", 0.9123, 0.4074, 0.996], ["Si", 0.9357, 0.7519, 0.7989], ["O", 0.2419, 0.7198, 0.8209], ["Si", 0.3931, 0.1714, 0.0385], ["Si", 0.905, 0.8211, 0.5493], ["Ta", 0.8704, 0.4912, 0.7337], ["Ta", 0.4251, 0.1107, 0.58], ["O", 0.452, 0.2878, 0.9973], ["Si", 0.3811, 0.5419, 0.7186], ["O", 0.8032, 0.7315, 0.5468], ["O", 0.6759, 0.6978, 0.9278], ["Ta", 0.1355, 0.5961, 0.8093], ["Si", 0.1077, 0.7738, 0.3624], ["Si", 0.1403, 0.0143, 0.2818], ["O", 0.7435, 0.4205, 0.2888], ["Si", 0.3726, 0.9437, 0.9834], ["O", 0.9345, 0.1963, 0.2646], ["O", 0.271, 0.5006, 0.8013], ["O", 0.6826, 0.9961, 0.4312], ["O", 0.6974, 0.0999, 0.6294], ["O", 0.6546, 0.5921, 0.4669], ["O", 0.4093, 0.9033, 0.1145], ["O", 0.037, 0.2523, 0.4734], ["O", 0.8395, 0.3064, 0.1021], ["O", 0.4094, 0.8468, 0.8914], ["O", 0.0602, 0.5273, 0.414], ["O", 0.4345, 0.0645, 0.9601], ["O", 0.3295, 0.5794, 0.5934], ["O", 0.6084, 0.8455, 0.7353], ["O", 0.6743, 0.3177, 0.6148], ["Ta", 0.6933, 0.8566, 0.8714], ["O", 0.4198, 0.1643, 0.4178], ["O", 0.4018, 0.8066, 0.6656], ["O", 0.1065, 0.6022, 0.6537], ["O", 0.8526, 0.1379, 0.4698], ["O", 0.7753, 0.5216, 0.0709], ["O", 0.6828, 0.217, 0.2806], ["O", 0.5571, 0.3612, 0.1873], ["O", 0.09, 0.1016, 0.9088], ["O", 0.9516, 0.3968, 0.628], ["O", 0.6162, 0.8947, 0.0165], ["O", 0.2586, 0.1752, 0.0304], ["O", 0.5845, 0.7834, 0.5183], ["O", 0.9907, 0.8044, 0.4339], ["O", 0.9916, 0.4987, 0.0933], ["O", 0.8966, 0.1484, 0.8213], ["Si", 0.2728, 0.4165, 0.2572], ["Si", 0.9705, 0.1622, 0.3992], ["O", 0.1604, 0.8849, 0.3024], ["O", 0.6846, 0.2115, 0.8261], ["O", 0.439, 0.6396, 0.7954], ["O", 0.5003, 0.9763, 0.5821], ["Si", 0.3443, 0.1725, 0.3028], ["O", 0.5819, 0.9043, 0.2481], ["Si", 0.6957, 0.7219, 0.4652], ["Si", 0.524, 0.8522, 0.6245], ["Ta", 0.2016, 0.5512, 0.502], ["Si", 0.7724, 0.1254, 0.8794], ["O", 0.2927, 0.4968, 0.3697], ["O", 0.7692, 0.1255, 0.0245], ["O", 0.8481, 0.8296, 0.8732], ["O", 0.0874, 0.6951, 0.2442], ["Si", 0.6993, 0.924, 0.3097], ["O", 0.536, 0.4934, 0.0065], ["O", 0.7393, 0.5075, 0.6522], ["Ta", 0.618, 0.4582, 0.5637], ["Si", 0.3686, 0.755, 0.7972], ["O", 0.1067, 0.0463, 0.1456]]}, "run_times": ["r²SCAN and HSE06 on the channel's crystal in our DFT code (8 atoms): 28 s on 16 vCPUs (AMD EPYC).", "melt, quench and vibrations of the glass with PET-MAD, 6 runs (107 atoms): 2,480 to 3,565 s each on 4 vCPUs (AMD EPYC).", "r²SCAN relaxation of the glass in our DFT code, 6 runs (107 atoms): 156 to 542 s each on 16 vCPUs (Intel Xeon).", "levels of the glass in our DFT code, once with HSE06 and twice with dielectric-dependent PBE0, 6 runs (107 atoms): 221 to 719 s each on 16 vCPUs (AMD EPYC, Intel Xeon).", "melt and quench of the insulator on the channel with PET-MAD, 10 runs (248 atoms): 634 to 2,780 s each on 16 vCPUs (AMD EPYC, Intel Xeon).", "r²SCAN relaxation of the stack in our DFT code, 10 runs (248 atoms): 253 to 411 s each on 16 vCPUs (AMD EPYC, Intel Xeon)."]}